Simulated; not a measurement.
{"formula": "TaCoSn", "space_group": "F-43m", "property": "second-order optical susceptibility", "method": {"name": "r²SCAN perturbation theory to third order, for the electrons at low frequency with the ions held", "program": "The DFT code, with our own scripts for the figures over directions", "known_error": "In our tests on CdTe, ZnGeP₂, GaAs and ZnO, whose gaps in r²SCAN are under 1.5 eV, the largest entries were 1.2, 1.2, 1.35 and 3.2 times those measured with infrared light (ZnO's by Zu et al., arXiv:2304.14532), and a smaller entry was far rougher."}, "notes": ["The response has local fields but no excitons, and keeps r²SCAN's own gap, which is about 1.2 eV on its k-mesh, though a mesh can miss the band edges.", "d is half of χ⁽²⁾, in Voigt's notation with x, y and z along a, b and c. Symmetry, and Kleinman's at low frequency, gives the entries that aren't listed, and all change sign in the inverted crystal.", "A powder's d is Kurtz and Perry's root mean square over orientations, which ignores phase matching. The largest d is a size, without its sign.", "A direction in square brackets is a lattice vector's.", "The values leave out spin–orbit coupling.", "The remaining notes are on the crystal's structure and ground state.", "In an intermetallic compound, boride, carbide or silicide of a transition metal, the gap in r²SCAN can be too wide as well as too narrow."], "structure": {"cell": {"a": 5.919}, "sites": [["Ta", "4a", 0, 0, 0], ["Co", "4c", 0.25, 0.25, 0.25], ["Sn", "4b", 0.5, 0.5, 0.5]], "relaxed_in": "r²SCAN", "starting_structure": "a calculated one from the Materials Cloud three-dimensional crystals database, as copied in the data set Massive Atomic Diversity"}, "values": {"powder_d_pm_per_V": 56.6, "largest_d_with_pump_and_harmonic_polarised_alike_pm_per_V": 77.3, "light_polarised_for_that_d": "along [111]", "d_pm_per_V": {"d14": 66.9}, "refractive_index": 4.402, "miller_ratio_pm_per_V": 0.009}, "ground_state": {"method": "r²SCAN", "program": "dft", "energy_above_hull_meV_per_atom": 0, "magnetic_order": "none"}, "notes_on_the_results": {"notes": ["Miller's ratio is the powder's d over the cube of the mean linear susceptibility. The run bounds its own numerical error at 0.75 pm/V in an entry of d."]}, "run_times": {"this_property": ["r²SCAN DFPT Raman tensors and χ⁽²⁾ with their ground state (3 atoms, 6×6×6 k-mesh, 8×8×8 k-mesh for the density and further k-points of its own for the field's response): 13 s on 16 vCPUs (AMD EPYC)."]}}